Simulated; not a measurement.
{"formula": "Sr2MgPd4In3", "space_group": "P-4m2", "property": "plasma frequency and Fermi velocity", "method": {"name": "r²SCAN", "program": "The DFT code and BoltzTraP2 26.3.1", "known_error": "In our tests on 28 metals, its plasma frequencies missed the measured ones by 13% in the median and were mostly too high, most of all in the magnets Fe and FeSn, at 1.7 and 2.6 times the measured."}, "notes": ["BoltzTraP2 interpolated the bands from 228 irreducible k-points. The sums over the Fermi surface are at 300 K, without spin–orbit coupling. The plasma frequency is Drude's, unscreened. All electrons are taken to have one mean free path λ, which isn't calculated. Correlations that make electrons heavier are left out."], "structure": {"cell": {"a": 4.706, "c": 10.507}, "sites": [["Sr", "2g", 0, 0.5, 0.2632], ["Mg", "1a", 0, 0, 0], ["Pd", "1c", 0.5, 0.5, 0.5], ["Pd", "1d", 0, 0, 0.5], ["Pd", "2g", 0, 0.5, 0.8744], ["In", "1b", 0.5, 0.5, 0], ["In", "2g", 0, 0.5, 0.6219]], "relaxed_in": "r²SCAN", "starting_structure": "a calculated one from the Alexandria database"}, "values": {"plasma_frequency_eV": 4.72, "rms_fermi_velocity_1e5_m_per_s": 6.58, "resistivity_times_mean_free_path_1e-16_ohm_m2": 15.2, "lowest_plasma_frequency_eV": 3.95, "highest_plasma_frequency_eV": 5.07, "resistivity_times_mean_free_path_along_best_axis_1e-16_ohm_m2": 12.9, "resistivity_times_mean_free_path_along_worst_axis_1e-16_ohm_m2": 23.6}, "ground_state": {"method": "r²SCAN", "program": "dft", "energy_above_hull_meV_per_atom": 47, "magnetic_order": "none"}, "notes_on_the_results": {"notes": ["The plasma frequency is 5.07 eV in the ab plane and 3.95 along c, with a root mean square of 4.72. On their own k-mesh, these sums have 0.46 states per eV and atom at the Fermi level.", "The resistivity times λ is 12.9 × 10⁻¹⁶ Ω m² in the ab plane and 23.6 along c, with a harmonic mean of 15.2."]}, "run_times": {"this_property": ["r²SCAN single point with band energies (10 atoms, 196 k-points, bands at 40 k-points): 26 s on 4 vCPUs (AMD EPYC).", "r²SCAN single point with band energies, 4 runs (10 atoms, 196 k-points): from 12 s (bands at 228 k-points) to 41 s (bands at 320 k-points) on 16 vCPUs (AMD EPYC), summing to 1.8 min.", "BoltzTraP2, band interpolation and Boltzmann transport, 3 runs (10 atoms, 9 bands): from 6 s (40 irreducible k-points) to 10 s (228 irreducible k-points) on 4 vCPUs (AMD EPYC), summing to 22 s.", "Together these used 32 vCPU-minutes."]}}